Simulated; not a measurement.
{"series": "Core levels of the products of the adsorption of SiH3 on bare silicides and aluminides", "what_changes": "the compound", "about": "These values are gathered from the members' own records, and the series may have further members that aren't given here. A pair of members is compared in the methods that have both. The methods disagree on it if two put it in opposite orders, each by more than any stated margin, and it's otherwise too close to tell if one is within that margin. Signs are counted likewise. A percentage is null where the mean size is within the margin. Agreement between methods doesn't show that they're right.", "quantities": [{"quantity": "Si 2p3/2 binding energy from the Fermi level, in eV", "methods_and_checks": ["Plane-wave PAW DFT in VASP 6.6.1, as the difference of total energies with and without a core hole, corrected on a surface for the hole's periodic images. Each functional takes the same structure, which r²SCAN+rVV10 in our DFT code relaxed, mostly from a learned potential's proposal. Each element's binding energies are tied to one measured line, so the functionals' agreement on their size shows little, and it's their changes between members that test them. The runs have a frozen core, and on our test molecules r²SCAN's 2p shifts of Al, Si, P and S were on average 6 to 7% larger than all-electron PySCF's, by up to 0.6 eV, and some metals' were off by as large a share or more. A small shift whose initial- and final-state parts nearly cancel can be off by a larger one. A member with unlike atoms of an element gives the sort that its note names. Unless the quantity names an element, that atom can be of another element from one member to the next, as the one that binds comes first. Outside metals each face has its own zero, its vacuum level, so a change of binding energy between faces includes that of their potentials, and spectra wouldn't show it as it stands. Members can differ in their site and coverage, and their own records have the known errors."], "members": [{"member": "bare NiSi(010), in the setting Pnma, whose b is the shortest axis", "note": "2p3/2 of Si in SiH2, bonded to 2 H, and to 2 Si and Ni of the surface; its sort is unchecked against measurements", "r²SCAN": 99.45, "RPBE": 99.5, "PBEsol": 99.56}, {"member": "bare RuAl(110)", "note": "2p3/2 of Si in SiH, bonded to H, and to 2 Ru of the surface; its sort is unchecked against measurements", "r²SCAN": 99.2, "RPBE": 99.26, "PBEsol": 99.37}], "agreement": {"margin": 0.1, "all methods": {"on_each_member's_sign": {"agree": 2, "disagree": 0}, "on_each_pair's_order": {"agree": 1, "disagree": 0}}, "RPBE against r²SCAN": {"on_each_member's_sign": {"agree": 2, "disagree": 0}, "on_each_pair's_order": {"agree": 1, "disagree": 0}, "mean_difference": 0.055, "mean_absolute_difference_as_percent_of_the_mean_size": 0.1, "mean_absolute_difference_in_changes_between_members_as_percent_of_their_mean_size": 4.0}, "PBEsol against r²SCAN": {"on_each_member's_sign": {"agree": 2, "disagree": 0}, "on_each_pair's_order": {"agree": 1, "disagree": 0}, "mean_difference": 0.14, "mean_absolute_difference_as_percent_of_the_mean_size": 0.1, "mean_absolute_difference_in_changes_between_members_as_percent_of_their_mean_size": 24.0}}}, {"quantity": "shift from the substrate's own line, of a surface atom that the species has changed, in eV", "methods_and_checks": ["Plane-wave PAW DFT in VASP 6.6.1, as the difference of total energies with and without a core hole, corrected on a surface for the hole's periodic images. Each functional takes the same structure, which r²SCAN+rVV10 in our DFT code relaxed, mostly from a learned potential's proposal. Each element's binding energies are tied to one measured line, so the functionals' agreement on their size shows little, and it's their changes between members that test them. The runs have a frozen core, and on our test molecules r²SCAN's 2p shifts of Al, Si, P and S were on average 6 to 7% larger than all-electron PySCF's, by up to 0.6 eV, and some metals' were off by as large a share or more. A small shift whose initial- and final-state parts nearly cancel can be off by a larger one. A member with unlike atoms of an element gives the sort that its note names. Unless the quantity names an element, that atom can be of another element from one member to the next, as the one that binds comes first. Outside metals each face has its own zero, its vacuum level, so a change of binding energy between faces includes that of their potentials, and spectra wouldn't show it as it stands. Members can differ in their site and coverage, and their own records have the known errors."], "members": [{"member": "bare NiSi(010), in the setting Pnma, whose b is the shortest axis", "note": "2p3/2 of surface Ni bonded to H and 4 Si, and to Si of the species; its sort is unchecked against measurements", "r²SCAN": -0.71, "RPBE": -0.68, "PBEsol": -0.66}, {"member": "bare RuAl(110)", "note": "3d5/2 of surface Ru bonded to H, 6 Al and 4 Ru, and to Si of the species; its sort is unchecked against measurements", "r²SCAN": 0.4, "RPBE": 0.37, "PBEsol": 0.34}], "agreement": {"margin": 0.1, "all methods": {"on_each_member's_sign": {"agree": 2, "disagree": 0}, "on_each_pair's_order": {"agree": 1, "disagree": 0}}, "RPBE against r²SCAN": {"on_each_member's_sign": {"agree": 2, "disagree": 0}, "on_each_pair's_order": {"agree": 1, "disagree": 0}, "mean_difference": 0.0, "mean_absolute_difference_as_percent_of_the_mean_size": 5.4, "mean_absolute_difference_in_changes_between_members_as_percent_of_their_mean_size": 5.4}, "PBEsol against r²SCAN": {"on_each_member's_sign": {"agree": 2, "disagree": 0}, "on_each_pair's_order": {"agree": 1, "disagree": 0}, "mean_difference": -0.005, "mean_absolute_difference_as_percent_of_the_mean_size": 9.9, "mean_absolute_difference_in_changes_between_members_as_percent_of_their_mean_size": 9.9}}}]}